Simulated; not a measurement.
{"formula": "Mg2CdSeS2", "space_group": "Cmc2_1", "property": "point defect", "of": {"defect": "Mg on Cd's site"}, "method": {"name": "r²SCAN+rVV10 supercell at one k-point, searched from several starting structures in PBEsol, corrected for its size, and set against HSE06's band edges", "program": "VASP 6.6.1, with our DFT code for the band edges and the permittivity, and pydefect 0.10.1 for the correction", "known_error": "This sort of defect wasn't checked systematically, but donors' levels deeper than 0.1 eV were 0.4 eV from measured ones on average, and anion vacancies' 0.6 eV; formation energies were 0.5 eV off for Schottky and Frenkel pairs, nearly all in halides, and a like calculation of neutral oxygen vacancies was 0.8 eV off."}, "notes": ["Charges from +2 to −2 were calculated, in a supercell of 48 atoms whose images lie 9.7 Å apart. There, at one mean-value k-point, away from Γ, VASP relaxed 17 defect structures with PBEsol, and then, with r²SCAN+rVV10, the best at each charge that the defect held. A relaxation stops, often at its first step in the second functional, once it is predicted to gain under 4 meV more in the first or 8 meV in the second, and that gain is counted. One that runs out of steps may have up to 50 meV left. The size correction (after Kumagai and Oba) uses a static permittivity of 7.0 to 7.7 by axis.", "An electron that might trap itself beside it wasn't sought. Only the nearest neighbours are listed, so longer bonds may be left out. HSE06 often makes so wide a gap too narrow, by a few tenths of an eV or, in the widest, by over 2 eV, so levels may lie further from one edge or both than is given, and one just inside the true gap may be missed. The edges' error also passes into the formation energies of charged states, and of those with a shallow or localised carrier.", "The remaining notes are on the crystal's structure and ground state.", "The gap in r²SCAN+rVV10 is typically 20 to 30% too narrow, by our tests."], "caution": "Some of these results are doubtful; see the notes after them.", "structure": {"cell": {"a": 12.379, "b": 7.112, "c": 6.644}, "sites": [["Mg", "8b", 0.1739, 0.1601, 0], ["Cd", "4a", 0, 0.3201, 0.4829], ["Se", "4a", 0, 0.3205, 0.8823], ["S", "8b", 0.1735, 0.1604, 0.3684]], "relaxed_in": "r²SCAN+rVV10", "starting_structure": "a calculated one from the Alexandria database"}, "values": {"host_band_gap_eV": 3.44, "stable_charges": [0], "transition_levels": [], "formation_energy_with_fermi_level_at_valence_band_top_eV": {"0": -0.12}, "formation_energy_with_fermi_level_in_mid_gap_eV": -0.12, "growth_for_these_energies": {"favours_the_defect": "most", "chemical_potentials_from_elements_at_0_K_eV": {"Mg": -1.49, "Cd": 0.0}, "in_equilibrium_with": ["the phases into which the crystal would decompose, in its place", "solid CdSe from the Materials Project", "solid MgSe from the Materials Project"]}, "opposite_growth": {"chemical_potentials_from_elements_at_0_K_eV": {"Mg": -1.83, "Cd": 0.0}, "in_equilibrium_with": ["the phases into which the crystal would decompose, in its place", "solid MgS from the Materials Project", "solid CdS from the Materials Project"], "adds_to_formation_energy_eV": 0.33}}, "ground_state": {"method": "r²SCAN+rVV10", "program": "our DFT code", "energy_above_hull_meV_per_atom": 59, "magnetic_order": "none"}, "notes_on_the_results": {"notes": ["Its formation energy is below zero at every Fermi level, so either the crystal takes up this defect in bulk, or a competing phase that would limit it isn't listed.", "Aligned by the mean electrostatic potential, HSE06's valence-band top lies 0.37 eV below r²SCAN+rVV10's, and its conduction-band bottom 0.14 eV above r²SCAN+rVV10's, whose gap is 2.92 eV with the supercell's settings. Unless it is said below, a deep level stays put while those edges move, so its depth changes by that edge's shift.", "At a charge of 0, it has 2 S at 2.48 Å and 2 Se at 2.60 Å, where Cd had 2 S at 2.55 Å and 2 Se at 2.65 Å. At a charge of +1 the defect has the localised hole. 77% of its orbital is on one Se, with 8% on another Se nearby. The first Se's 3 bonds to Mg, of 2.56 to 2.59 Å, lengthen by between 0.01 and 0.07 Å, and its bond to Cd, of 2.66 Å, lengthens by 1.00 Å. The Se moves 0.41 Å relative to those neighbours.", "These energies put the crystal 59 meV per atom above its competing phases of other formulas, so it is taken as level with them, which narrows the chemical potentials' range or fixes them.", "The following capture's numbers are only for information, and aren't settled, since the energy of one of its two charges isn't. At a charge of +1 the defect can capture an electron from the conduction-band bottom, which frees 3.14 eV. The atoms then move, by 8.8 amu^½ Å in mass-weighted distance, and give 1.09 eV to phonons, so the emission peaks at 2.04 eV. Of that relaxation, 0.16 eV is the correction for the cell's size, mostly for the ions' polarisation beyond it. The motion and its forces are only those within the cell. By the forces that set off that motion, the phonons' mean energy is 21 meV, and so the Huang–Rhys factor is 53. That makes the band 0.36 eV wide at half its height in the cold, and 0.58 eV at 300 K. The two states' parabolas cross 0.95 eV up, which is the classical barrier to capture without light. Any error in HSE06's gap passes into these energies.", "A hole traps itself beside it by 0.30 eV, and in the perfect crystal by 0.27 eV, so the defect hardly binds it, and the energy and levels at a charge of +1 aren't counted.", "These numbers aren't settled, and are only for information. With the Fermi level at the valence-band top, the formation energy came out at 1.08 eV at a charge of +2 and −0.42 eV at +1. A localised carrier's energy is from an orbital of the distorted cell without it, and moves with its band edge from r²SCAN to HSE06. Counted from the valence-band top, the runs put the level (+1/0) at 0.30 eV.", "No growth is in equilibrium with so unstable a crystal. Its own atoms' chemical potentials are on average 0.06 eV higher than those that are used, and one element's may be many times that, which would shift the formation energies, but not the levels."]}, "run_times": {"this_property": ["Our DFT code, r²SCAN single point, 2 runs (12 atoms): 8 s (36 k-points) and 43 s (128 k-points) on 4 vCPUs.", "Our DFT code, r²SCAN single point with band energies, 3 runs (12 atoms): from 18 s (36 k-points, bands at 4 k-points) to 36 s (36 k-points, bands at 63 k-points) on 4 vCPUs (Intel Xeon), summing to 77 s.", "Our DFT code, HSE06 single point with band energies (12 atoms, 36 k-points, bands at 1 k-point): 70 s on 16 vCPUs (Intel Xeon).", "Our DFT code, r²SCAN DFPT Γ-point phonons, permittivity and Born charges with their ground state (12 atoms, 72 k-points, further k-points of its own for the field's response): 35 s on 16 vCPUs (AMD EPYC).", "pydefect, finite-size charge corrections, 19 runs: 2 to 5 s each on 4 vCPUs, summing to 51 s.", "Its runs, timed or not, include those on the perfect crystal, and any on an element, but not those behind its hull of competing phases."]}}